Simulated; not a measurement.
{"formula": "NaPb3", "space_group": "Pm-3m", "property": "relaxed structure and formation energy", "method": {"name": "r²SCAN", "program": "our DFT code", "known_error": "On alloys and other crystals with few anions or none in our tests, it missed measured formation enthalpies by 0.05 eV per atom and volumes by 1.5% on average. Its competing phases and elements may have used one too. Put on one zero, their energies agreed within 0.13 meV per atom in nine of ten, but about one magnetic run in fifty ended in another state."}, "notes": ["A learned potential took the relaxation's first steps, and DFT finished it. No distortion of lower symmetry was looked for, except any that an order of spins or orbitals brings, so the crystal may be unstable against one.", "The values with spin–orbit coupling rest on a further run, with no atom moved. All the others leave it out. In our tests on six compounds, our DFT code and VASP differed by 0.01 eV per atom on average in the coupling's effect on the formation energy.", "The hull is built from a list of measured and predicted phases of these elements, in the same method. Most of those were relaxed by a learned potential and then loosely by DFT, which in a few left the potential's cell as it was.", "Without spin–orbit coupling, which lowers free atoms of Tl, Pb, Bi and Po, the cohesive energy is too high.", "The formation energy is relative to bcc Na and fcc Pb."], "structure": {"cell": {"a": 4.895}, "sites": [["Na", "1a", 0, 0, 0], ["Pb", "3c", 0, 0.5, 0.5]], "relaxed_in": "r²SCAN", "before_relaxation": {"source": "a measured one from the Crystallography Open Database", "space_group": "Pm-3m", "cell": {"a": 4.873}, "sites": [["Na", "1a", 0, 0, 0], ["Pb", "3c", 0, 0.5, 0.5]]}}, "values": {"formation_energy_eV_per_atom": -0.161, "energy_above_hull_meV_per_atom": 0, "cohesive_energy_eV_per_atom": 2.54, "band_gap_eV": 0.0, "states_at_fermi_level_per_eV_per_atom": null, "unenhanced_sommerfeld_coefficient_mJ_per_K2_per_mol_of_atoms": null, "density_g_per_cm3": 9.13, "volume_Å3_per_atom": 29.31, "magnetic_order": "none", "formation_energy_with_spin_orbit_eV_per_atom": -0.182, "band_gap_with_spin_orbit_eV": 0.0, "states_at_fermi_level_with_spin_orbit_per_eV_per_atom": 0.69, "dimensions_of_bonding": 3, "is_polar": false, "nearest_neighbours_Å": {"Na–Pb": 3.46}, "neighbours": {"Na": "12 Pb at 3.46 Å [cuboctahedron]", "Pb": "4 Na at 3.46 Å and 8 Pb at 3.46 Å [cuboctahedron]"}, "lowest_mixture_of_other_formulas": [{"formula": "Na3Pb8", "space_group": "C2/m", "share_of_atoms": 0.733, "formation_energy_eV_per_atom": -0.162, "structure_is_from": "Alexandria"}, {"formula": "Na3Pb13", "space_group": "P4/mmm", "share_of_atoms": 0.267, "formation_energy_eV_per_atom": -0.118, "structure_is_by_analogy": true}], "energy_above_that_mixture_meV_per_atom": -11}, "measured": ["Measured at an unlisted temperature: a = 4.873 Å (Wyckoff, The Structure of Crystals, supplement to the second edition, 1935; COD 5910101). Cells that old were often given in kX units, and so may be 0.2% too short. The relaxed volume is 1.4% larger.", "Measured: band gap 0 eV (cubic, a metal, no gap).", "Measured: volume 29.13 Å³/atom (diffraction)."], "notes_on_the_results": {"notes": ["An estimate puts this formula's other structure higher. It rests on a stored DFT result in our DFT code's r²SCAN. The nearest is in space group I4/mmm, and is estimated to lie about 5 meV per atom higher.", "The relaxed crystal is itself among the listed phases, one from the Materials Project, and the Materials Project or the COD lists a sample in its space group.", "No moments survive from a start with parallel spins.", "No value is given for the states at the Fermi level or the Sommerfeld coefficient, since the k-mesh may be too coarse for them."]}, "run_times": {"relaxation_and_ground_state": ["Our DFT code, r²SCAN single point, 3 runs (4 atoms): from 4 s (7×7×7 k-mesh, spin-polarised, light settings) to 5 s (7×7×7 k-mesh, light settings) on 4 vCPUs (AMD EPYC), summing to 14 s.", "Our DFT code, r²SCAN relaxation, 2 runs (4 atoms, 4 steps): 10 s (2,048 k-points) and 11 s (500 k-points) on 4 vCPUs (AMD EPYC).", "Our DFT code, r²SCAN single point with band energies (4 atoms, 500 k-points, bands at 85 k-points): 8 s on 4 vCPUs (AMD EPYC).", "Our DFT code, r²SCAN single point with density of states (4 atoms, 1,372 k-points): 8 s on 4 vCPUs (AMD EPYC).", "Our DFT code, r²SCAN+SOC single point with density of states (4 atoms, 1,372 k-points): 7 s on 16 vCPUs (AMD EPYC).", "Together these used 5.3 vCPU-minutes."]}}